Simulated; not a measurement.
{"series": "Ions by the loss of OiPr from B(OiPr)ₙ, in the gas", "what_changes": "the number of OiPr ligands, n", "about": "These values are gathered from the members' own records, and the series may have further members that aren't given here. A pair of members is compared in the methods that have both. The methods disagree on it if two put it in opposite orders, each by more than any stated margin, and it's otherwise too close to tell if one is within that margin. Signs are counted likewise. A percentage is null where the mean size is within the margin. Agreement between methods doesn't show that they're right.", "quantities": [{"quantity": "the threshold at 0 K of dissociative attachment, with the electron on what is lost, in eV", "methods_and_checks": ["A threshold is the least energy that an electron has to bring for the parts at rest, with no barrier or resonance calculated, and a negative one means that the step gives out energy. Single points in PySCF, in a triple-zeta basis with diffuse functions (quadruple zeta for CCSD(T)), on ωB97X-D3(BJ) structures, with a shared spin–orbit shift and, unless the value is vertical, zero-point energy. A member may never have been made. Each ion has the lowest form that any start reached. Other isomers weren't searched for, and may lie lower. Thresholds of attachment aren't checked against measurements."], "members": [{"member": "e⁻ + B(OiPr) → B + OiPr⁻", "ωB97M-V": 4.68, "PBE0-D3(BJ)": 4.58, "r²SCAN-D4": 4.47, "B2GP-PLYP-D3(BJ)": 4.54, "CCSD(T)": 4.46}, {"member": "e⁻ + B(OiPr)2 → B(OiPr) + OiPr⁻", "ωB97M-V": 1.8, "PBE0-D3(BJ)": 2.17, "r²SCAN-D4": 2.18, "B2GP-PLYP-D3(BJ)": 1.99, "CCSD(T)": 1.83}, {"member": "e⁻ + B(OiPr)3 → B(OiPr)2 + OiPr⁻", "ωB97M-V": 4.18, "PBE0-D3(BJ)": 3.95, "r²SCAN-D4": 3.82, "B2GP-PLYP-D3(BJ)": 4.05}], "agreement": {"margin": 0.05, "all methods": {"on_each_member's_sign": {"agree": 3, "disagree": 0}, "on_each_pair's_order": {"agree": 3, "disagree": 0}}, "PBE0-D3(BJ) against ωB97M-V": {"on_each_member's_sign": {"agree": 3, "disagree": 0}, "on_each_pair's_order": {"agree": 3, "disagree": 0}, "mean_difference": 0.0133, "mean_absolute_difference_as_percent_of_the_mean_size": 6.6, "mean_absolute_difference_in_changes_between_members_as_percent_of_their_mean_size": 20.8}, "r²SCAN-D4 against ωB97M-V": {"on_each_member's_sign": {"agree": 3, "disagree": 0}, "on_each_pair's_order": {"agree": 3, "disagree": 0}, "mean_difference": -0.0633, "mean_absolute_difference_as_percent_of_the_mean_size": 8.9, "mean_absolute_difference_in_changes_between_members_as_percent_of_their_mean_size": 25.7}, "B2GP-PLYP-D3(BJ) against ωB97M-V": {"on_each_member's_sign": {"agree": 3, "disagree": 0}, "on_each_pair's_order": {"agree": 3, "disagree": 0}, "mean_difference": -0.0267, "mean_absolute_difference_as_percent_of_the_mean_size": 4.3, "mean_absolute_difference_in_changes_between_members_as_percent_of_their_mean_size": 11.5}, "CCSD(T) against ωB97M-V": {"on_each_member's_sign": {"agree": 2, "disagree": 0}, "on_each_pair's_order": {"agree": 1, "disagree": 0}, "mean_difference": -0.095, "mean_absolute_difference_as_percent_of_the_mean_size": 3.9, "mean_absolute_difference_in_changes_between_members_as_percent_of_their_mean_size": 8.7}}}, {"quantity": "the threshold at 0 K of dissociative ionisation, in eV", "methods_and_checks": ["A threshold is the least energy that an electron has to bring for the parts at rest, with no barrier or resonance calculated, and a negative one means that the step gives out energy. Single points in PySCF, in a triple-zeta basis with diffuse functions (quadruple zeta for CCSD(T)), on ωB97X-D3(BJ) structures, with a shared spin–orbit shift and, unless the value is vertical, zero-point energy. A member may never have been made. Each ion has the lowest form that any start reached. Other isomers weren't searched for, and may lie lower. The check that follows covers only the members that are marked as within it. On 16 measured thresholds of dissociative ionisation (of halomethanes, three hydrides and three carbonyls), ωB97M-V is off by a mean of 0.25 eV (2.1%), which passes the limit of 3% that was set beforehand, as do its trends."], "members": [{"member": "e⁻ + B(OiPr) → B⁺ + OiPr + 2 e⁻", "ωB97M-V": 14.65, "PBE0-D3(BJ)": 14.85, "r²SCAN-D4": 14.9, "B2GP-PLYP-D3(BJ)": 14.78, "CCSD(T)": 14.52}, {"member": "e⁻ + B(OiPr)2 → B(OiPr)⁺ + OiPr + 2 e⁻", "ωB97M-V": 12.16, "PBE0-D3(BJ)": 12.2, "r²SCAN-D4": 12.08, "B2GP-PLYP-D3(BJ)": 12.17, "CCSD(T)": 12.3}, {"member": "e⁻ + B(OiPr)3 → B(OiPr)2⁺ + OiPr + 2 e⁻", "ωB97M-V": 11.27, "PBE0-D3(BJ)": 11.15, "r²SCAN-D4": 11.1, "B2GP-PLYP-D3(BJ)": 11.26}], "agreement": {"margin": 0.05, "all methods": {"on_each_member's_sign": {"agree": 3, "disagree": 0}, "on_each_pair's_order": {"agree": 3, "disagree": 0}}, "PBE0-D3(BJ) against ωB97M-V": {"on_each_member's_sign": {"agree": 3, "disagree": 0}, "on_each_pair's_order": {"agree": 3, "disagree": 0}, "mean_difference": 0.04, "mean_absolute_difference_as_percent_of_the_mean_size": 0.9, "mean_absolute_difference_in_changes_between_members_as_percent_of_their_mean_size": 9.5}, "r²SCAN-D4 against ωB97M-V": {"on_each_member's_sign": {"agree": 3, "disagree": 0}, "on_each_pair's_order": {"agree": 3, "disagree": 0}, "mean_difference": 0.0, "mean_absolute_difference_as_percent_of_the_mean_size": 1.3, "mean_absolute_difference_in_changes_between_members_as_percent_of_their_mean_size": 12.4}, "B2GP-PLYP-D3(BJ) against ωB97M-V": {"on_each_member's_sign": {"agree": 3, "disagree": 0}, "on_each_pair's_order": {"agree": 3, "disagree": 0}, "mean_difference": 0.0433, "mean_absolute_difference_as_percent_of_the_mean_size": 0.4, "mean_absolute_difference_in_changes_between_members_as_percent_of_their_mean_size": 4.1}, "CCSD(T) against ωB97M-V": {"on_each_member's_sign": {"agree": 2, "disagree": 0}, "on_each_pair's_order": {"agree": 1, "disagree": 0}, "mean_difference": 0.005, "mean_absolute_difference_as_percent_of_the_mean_size": 1.0, "mean_absolute_difference_in_changes_between_members_as_percent_of_their_mean_size": 10.8}}}, {"quantity": "the threshold at 0 K of dissociative attachment, with the electron on what remains, in eV", "methods_and_checks": ["A threshold is the least energy that an electron has to bring for the parts at rest, with no barrier or resonance calculated, and a negative one means that the step gives out energy. Single points in PySCF, in a triple-zeta basis with diffuse functions (quadruple zeta for CCSD(T)), on ωB97X-D3(BJ) structures, with a shared spin–orbit shift and, unless the value is vertical, zero-point energy. A member may never have been made. Each ion has the lowest form that any start reached. Other isomers weren't searched for, and may lie lower. Thresholds of attachment aren't checked against measurements."], "members": [{"member": "e⁻ + B(OiPr) → B⁻ + OiPr", "ωB97M-V": 6.08, "PBE0-D3(BJ)": 5.74, "r²SCAN-D4": 5.57, "B2GP-PLYP-D3(BJ)": 6.1, "CCSD(T)": 6.04}, {"member": "e⁻ + B(OiPr)3 → B(OiPr)2⁻ + OiPr", "ωB97M-V": 5.32, "PBE0-D3(BJ)": 5.24, "r²SCAN-D4": 5.17, "B2GP-PLYP-D3(BJ)": 5.45}], "agreement": {"margin": 0.05, "all methods": {"on_each_member's_sign": {"agree": 2, "disagree": 0}, "on_each_pair's_order": {"agree": 1, "disagree": 0}}, "PBE0-D3(BJ) against ωB97M-V": {"on_each_member's_sign": {"agree": 2, "disagree": 0}, "on_each_pair's_order": {"agree": 1, "disagree": 0}, "mean_difference": -0.21, "mean_absolute_difference_as_percent_of_the_mean_size": 3.7, "mean_absolute_difference_in_changes_between_members_as_percent_of_their_mean_size": 34.2}, "r²SCAN-D4 against ωB97M-V": {"on_each_member's_sign": {"agree": 2, "disagree": 0}, "on_each_pair's_order": {"agree": 1, "disagree": 0}, "mean_difference": -0.33, "mean_absolute_difference_as_percent_of_the_mean_size": 5.8, "mean_absolute_difference_in_changes_between_members_as_percent_of_their_mean_size": 47.4}, "B2GP-PLYP-D3(BJ) against ωB97M-V": {"on_each_member's_sign": {"agree": 2, "disagree": 0}, "on_each_pair's_order": {"agree": 1, "disagree": 0}, "mean_difference": 0.075, "mean_absolute_difference_as_percent_of_the_mean_size": 1.3, "mean_absolute_difference_in_changes_between_members_as_percent_of_their_mean_size": 14.5}}}]}